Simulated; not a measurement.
{"formula": "Al4SiO8", "space_group": "C2/m", "property": "refractive index and optical absorption", "method": {"name": "r²SCAN by independent particles, moved to HSE06's gap, without excitons, local fields, phonons or spin–orbit coupling", "program": "dft", "known_error": "In our tests on 54 crystals with direct gaps over 1.2 eV, it missed the refractive index measured below the gap by 3% on average, while Abbe numbers were about a quarter too high, and absorption near the edge was often only half the measured."}, "notes": ["The onsets share the error of HSE06's gap. In our tests on 19 crystals other than halides to which it gave over 6 eV, HSE06 missed the measured gap, mostly an edge of absorption, by 0.65 eV on average, and was usually too narrow.", "The remaining notes are on the crystal's structure and ground state.", "The gap in r²SCAN is typically 20 to 30% too narrow, by our tests."], "values": {"refractive_index_at_long_wavelengths": 1.67, "electronic_permittivity": 2.78, "refractive_index_at_589_nm": 1.68, "refractive_index_at_589_nm_by_polarisation": {"at 59° from a": 1.66, "at 24° from c": 1.68, "along b": 1.7}, "birefringence_at_long_wavelengths": 0.034, "birefringence_at_589_nm": 0.034, "abbe_number": 85, "onset_of_direct_absorption_at_1_per_μm_eV": 7.43, "onset_above_band_gap_eV": 0.8, "onset_of_direct_absorption_at_10_per_μm_eV": 8.17, "direct_absorption_at_589_nm_per_μm": 0, "efficiency_of_an_ideal_solar_cell_0.5_μm_thick_by_direct_absorption_percent": 0.0}, "measured": ["Measured on Al4SiO8 (2:1 mullite, Pbam): refractive index 1.66 (approximate average index)."], "structure": {"cell": {"a": 11.779, "b": 2.854, "c": 9.036, "beta": 125.56}, "sites": [["Al", "4i", 0.2415, 0, 0.6399], ["Al", "4i", 0.4611, 0, 0.2804], ["Si", "2a", 0, 0, 0], ["O", "4i", 0.1116, 0, 0.6974], ["O", "4i", 0.1577, 0, 0.2116], ["O", "4i", 0.3558, 0, 0.5391], ["O", "4i", 0.4427, 0, 0.0728]], "relaxed_in": "r²SCAN", "starting_structure": "a calculated one from the Open Quantum Materials Database"}, "ground_state": {"method": "r²SCAN", "program": "dft", "energy_above_hull_meV_per_atom": 61, "magnetic_order": "none"}, "notes_on_the_results": {"notes": ["Every transition is moved up by 1.10 eV, which makes the least direct gap 6.68 eV, as in HSE06. The band gap in HSE06 is 6.63 eV, and without phonons nothing is absorbed between the two.", "The transition across r²SCAN's least direct gap, at Γ, is forbidden or nearly so: its Kane energy 2|p|²/m is under 0.01 eV. The first transition at that point whose mean Kane energy is 1 eV or more lies 0.72 eV higher.", "Direct absorption that is under 1 per μm, but can still matter in a thick piece, begins at the least direct gap of 6.68 eV.", "Some polarisation reaches 1 per μm at 7.39 eV, and at 7.80 eV all of them do, a spread of 0.41 eV. The first polarisation lies at 15° from a and the last along b, 90° apart.", "Up to 14 eV, the mean ε₂, smoothed, has a peak of 3.6 at 13.3 eV."]}, "run_times": {"this_property": ["HSE06 single point with band energies (13 atoms, 48 k-points, bands at 2 k-points): 6 s on 16 vCPUs (AMD EPYC).", "r²SCAN single point with independent-particle optics, 2 runs (13 atoms, 120 k-points): 9 s (1 k-point for the optics, 23 empty bands) and 2.0 min (34 empty bands) on 4 vCPUs (AMD EPYC).", "Together these used 10 vCPU-minutes."]}}